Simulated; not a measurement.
{"formula": "BaRu2O6", "space_group": "P-31m", "property": "barrier to an ion's migration", "of": {"ion": "Ba", "charge": 2, "mechanism": "interstitial", "path": "the easiest"}, "method": {"name": "HSE06 in a supercell, on paths from nudged elastic bands in the learned potential PET-OMat", "program": "The DFT code, with UPET 0.3.1 and ASE 3.30 for the paths", "known_error": "In our tests on 21 barriers of charged defects in insulators, nearly all of them vacancies, HSE06 missed the measured one by 0.16 eV on average and was too low in 17, where r²SCAN missed by 0.13 eV; none of those tests was on a magnet."}, "notes": ["The barrier is the least energy, above the lowest form of one isolated interstitial, at which the hops that were found join into an endless path. The energy to make the interstitial, its binding to other defects, and zero-point motion are left out.", "The supercell has 54 atoms and repeats every 9.1 Å, with the crystal's lattice held. The interstitial is made by adding Ba²⁺, against a uniform background charge, so no polaron goes with it. The lattice is r²SCAN's, and HSE06's own could give another barrier. The potential has no notion of charge, so its own energies may be those of another charge.", "The potential's own figures and the hops' lengths come from structures that the learned potential PET-OMat relaxed and DFT didn't. The potential was trained on PBE, and has no notion of charge.", "HSE06 samples the supercell's whole zone with a mesh of 9 k-points.", "Within one search, any second potential only recalculates the energies, with no atom moved, and its figures aren't given here.", "The search follows a limited number of forms and hops, and can miss a lower path.", "Fixed settings of the search for hops, unless a run says otherwise: BFGS relaxes the defect's forms to 0.015 eV/Å or for 150 steps, whichever comes first. Each hop is first relaxed halfway along, in up to 5 of the roomiest ways past the atoms in between. Only hops that may bear on a barrier, and a few more, get a band, by one of those ways. Another way gets one only if its middle lies below that band's top, so a lower way can be missed. A band starts with 5 to 9 images between its ends, and has springs of 1 eV/Å² and the improved tangent. FIRE moves it to 0.3 eV/Å or for 25 steps, and then, with its top image climbing and looser limits for the others, to 0.04 eV/Å or for 80 steps. A band that passes a resting place is split there. A top image that hasn't settled is then moved on its own, by BFGS. A hop is given up if its ends relax to other places, if over 0.12 eV/Å is left on its top image, or if an atom jumps over 2.2 Å between images. In a larger cell BFGS relaxes each form and saddle to 0.01 eV/Å or for 110 steps, with a saddle kept from moving along its unstable mode, or along its band if none is found. It counts as lost there if its fastest atom's distance to one of its 4 nearest neighbours changes by over 0.3 Å. Any band still running 120 minutes into the search is stopped, and so is any relaxation at 180 minutes.", "Fixed settings of the denser bands in PET-OMat: up to 12 hops that still have no saddle, and may decide the easiest path or the barrier that was asked for, get such bands from two starts, and keep the lower. Those have 7 to 35 images between their ends, whatever number the run has set, and springs of 5 eV/Å². FIRE moves them whole for up to 250 steps, and only then do their top images climb, by BFGS. They are given up 220 minutes into the search, and in this potential the search's other two limits on time are 180 minutes longer than usual.", "Fixed settings of DFT's correction of a hop: it takes up to 10 quasi-Newton steps, which start from the potential's force constants and move no atom over 0.2 Å. They end once the next is predicted to change the energy by under 0.02 eV, or 0.06 after the last that is allowed, and that change is added. A saddle whose first forces reach 0.15 eV/Å (rms) is also tested by a step off it, if any step is left. HSE06 takes its own such steps after the semilocal functional's, from that one's geometry and force constants wherever it has settled the cell.", "The remaining notes are on the crystal's structure and ground state.", "r²SCAN can choose the wrong magnetic order, or give one to a crystal that really has none."], "caution": "Some of these results are doubtful; see the notes after them.", "structure": {"cell": {"a": 5.248, "c": 5.636}, "sites": [["Ba", "1a", 0, 0, 0], ["Ru", "2d", "1/3", "2/3", 0.5], ["O", "6k", 0.385, 0, 0.3123]], "relaxed_in": "r²SCAN", "starting_structure": "a calculated one from the Open Quantum Materials Database"}, "values": {"barrier_eV": 0.75, "path_crosses_the_crystal": "in the ab plane", "hops_calculated_in_DFT": [{"between": "two like interstitial sites", "length_Å": 3.0, "direction": "along ⟨1 −1 0⟩", "saddle_above_the_lowest_form_eV": 0.75}, {"between": "two like interstitial sites", "atoms_move_by_Å": [3.02, 3.02], "saddle_above_the_lowest_form_eV": 0.95}], "neighbours_of_the_moving_ion": {"at_the_limiting_saddle": "2 O at 2.38 Å, 4 more O at 2.88 Å and 4 Ru at 3.39 Å", "nearest_other_atom_there": "Ba at 3.35 Å", "nearest_O_there_had_they_not_moved": "1.86 Å"}, "by_the_learned_potential_alone": {"barrier_without_size_correction_eV": null, "energies_along_the_limiting_hop_without_size_correction_eV": [0.0, 0.09, 0.34, 0.56, 0.35, 0.1, 0.01], "limiting_hop_bows_by_Å": 0.0}}, "ground_state": {"method": "r²SCAN", "program": "dft", "energy_above_hull_meV_per_atom": 0, "magnetic_order": "antiferromagnetic"}, "notes_on_the_results": {"notes": ["As the potential relaxes it in this supercell, without DFT, the interstitial is at (0.33, 0.67, 0.00), with 6 O at 2.58 Å and 2 Ru at 3.12 Å.", "The barrier isn't corrected for the strain between the defect and its periodic copies, which is often worth 0.1 eV. The potential's correction, from a cell of 324 atoms (15.7 Å), wasn't applied, since the potential misses HSE06's energy for a form or saddle here by over 0.2 eV. With the larger cell's energies, the potential's own barrier would go from 0.56 to 0.22 eV. No elastic band was run there, and its forms and saddles were only relaxed again, so one of them may have turned into another.", "For comparison, r²SCAN by the DFT code puts the limiting saddle 0.60 eV above the same form of the interstitial, in the same supercell, where HSE06 has 0.75.", "The supercell's net moment is 0.0 μB with the interstitial at rest, and 0.0 at the saddle. Each was started from one pattern of spins, and other states of the spins or orbitals, which weren't searched, could shift the barrier.", "On the interstitial as r²SCAN had relaxed it, HSE06 found forces of 0.22 eV/Å (rms), and took 1 step, which moved atoms by up to 0.05 Å. On the saddle as r²SCAN had relaxed it, HSE06 found forces of 0.21 eV/Å (rms), and took 1 step, which moved atoms by up to 0.08 Å.", "Of 4 candidate hops, the potential has a finished band for 3. Those with no finished band include one of 5.64 Å along c, whose roughly relaxed middle lies at 2.77 eV.", "HSE06's barrier was sought only for the easiest path. In the semilocal functional, the easiest path takes 0.60 eV, and joining hops into one network in all three directions takes 3.53 eV, by a calculation that rests partly on structures which only the potential relaxed. As the potential relaxes it, the path of the 3.53 eV hop bows 3.0 Å, so there may be other ways between its ends, which weren't followed.", "The potential's own barrier has no value, since the top of a hop that may decide the barrier changes from 0.56 to 0.22 eV between supercells of 54 and 324 atoms. Taken as they stand, its energies give 0.56 eV in this supercell. PET-OMat takes no spins as input, and learned mostly from parallel ones.", "The remaining notes are on the crystal's structure and ground state.", "Without a U, the gap in r²SCAN of a compound with moments on an open d shell can be several times too narrow.", "The ground state leaves out spin–orbit coupling, which is strong on Ru, and can change or remove the moments, and with them the order and any gap."]}, "run_times": {"this_property": ["PBEsol+U single point (9 atoms, 3×3×3 k-mesh, spin-polarised): 6 s on 4 vCPUs (Intel Xeon Platinum 8259CL).", "HSE06 single point, 11 runs (spin-polarised): from 25 s (9 atoms, 81 k-points) to 3.3 min (55 atoms, 9 k-points, charged cell) on 16 vCPUs (AMD EPYC), summing to 25 min.", "r²SCAN single point (9 atoms, 81 k-points, spin-polarised): 10 s on 4 vCPUs (Intel Xeon Platinum 8488C).", "The learned potential PET-OMat, relaxations and nudged elastic bands for an interstitial's hops, then single points of the smaller cell in MACE-MPA-0 (55 atoms, at least 3 paths, minima and saddles relaxed again with 325 atoms): 6.7 min on 16 vCPUs (AMD EPYC).", "The learned potential PET-OMat, finite-difference Hessian to precondition DFT's steps, 3 runs (55 atoms): 39 to 41 s each on 4 vCPUs (AMD EPYC), summing to 2.0 min.", "r²SCAN single point, 12 runs (55 atoms, 9 k-points, spin-polarised, charged cell): 16 to 28 s each on 16 vCPUs (AMD EPYC), summing to 4.8 min.", "Together these used 9.9 vCPU-hours."]}}